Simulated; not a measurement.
{"formula": "K3InI4", "space_group": "Cmmm", "property": "relaxed structure and formation energy", "method": {"name": "r²SCAN+rVV10", "program": "our DFT code"}, "notes": ["A learned potential took the relaxation's first steps, and DFT finished it. No distortion of lower symmetry was looked for, except any that an order of spins or orbitals brings, so the crystal may be unstable against one.", "The values with spin–orbit coupling rest on a further run, with no atom moved. All the others leave it out. In our tests on six compounds, our DFT code and VASP differed by 0.01 eV per atom on average in the coupling's effect on the formation energy.", "The hull is built from a list of measured and predicted phases of these elements, in the same method. Most of those were relaxed by a learned potential and then loosely by DFT, which in a few left the potential's cell as it was.", "A label such as K1 counts that element's sites, in the structure's order.", "The formation energy is relative to bcc K, fcc In and solid I₂.", "Our list of phases has no other structure of this formula, so none was compared.", "The gap of a halide in r²SCAN+rVV10 is typically 25 to 35% too narrow, by our tests."], "structure": {"cell": {"a": 9.897, "b": 13.978, "c": 4.935}, "sites": [["K", "2a", 0, 0, 0], ["K", "4f", 0.25, 0.25, 0.5], ["In", "2b", 0.5, 0, 0], ["I", "4h", 0.2506, 0, 0.5], ["I", "4i", 0, 0.2505, 0]], "relaxed_in": "r²SCAN+rVV10", "before_relaxation": {"source": "a calculated one from the Alexandria database", "space_group": "Cmmm", "cell": {"a": 10.102, "b": 14.278, "c": 5.046}, "sites": [["K", "2a", 0, 0, 0], ["K", "4f", 0.25, 0.25, 0.5], ["In", "2b", 0.5, 0, 0], ["I", "4h", 0.2517, 0, 0.5], ["I", "4i", 0, 0.2514, 0]]}}, "values": {"formation_energy_eV_per_atom": -1.379, "energy_above_hull_meV_per_atom": 21, "cohesive_energy_eV_per_atom": 2.78, "band_gap_eV": 3.23, "gap_is_direct": true, "least_direct_gap_eV": 3.23, "density_g_per_cm3": 3.6, "volume_Å3_per_atom": 42.67, "magnetic_order": "none", "formation_energy_with_spin_orbit_eV_per_atom": -1.364, "band_gap_with_spin_orbit_eV": 3.15, "least_direct_gap_with_spin_orbit_eV": 3.15, "dimensions_of_bonding": 3, "is_polar": false, "nearest_neighbours_Å": {"In–I": 3.49, "K–I": 3.49}, "neighbours": {"K1": "6 I at 3.50 Å [KI₆ octahedron]", "K2": "6 I at 3.49 Å [KI₆ octahedron]", "In": "6 I at 3.49 Å [InI₆ octahedron]", "I1": "2 In at 3.49 Å and 4 K (2 at 3.49 and 2 at 3.50 Å)", "I2": "1 In at 3.49 Å and 5 K (4 at 3.49 and 1 at 3.50 Å)"}, "lowest_mixture_of_other_formulas": [{"formula": "KI", "space_group": "Fm-3m", "share_of_atoms": 0.75, "formation_energy_eV_per_atom": -1.693, "structure_is_from": "the Materials Project"}, {"formula": "InI", "space_group": "Cmcm", "share_of_atoms": 0.25, "formation_energy_eV_per_atom": -0.522, "structure_is_from": "the Materials Project"}], "energy_above_that_mixture_meV_per_atom": 21}, "notes_on_the_results": {"notes": ["Through its 6 I, In shares edges with 2 In. That count leaves out K.", "The relaxed crystal is itself among the listed phases, one from Alexandria.", "No moments survive from a start with parallel spins.", "The band gap is direct, at the zone-boundary point k = (0.5, 0.5, 0). The valence bands are as high at a point near k = (0.61, 0.08, 0.03), to within 0.01 eV. Here k is in the reciprocal axes of the conventional cell."], "on_the_method": {"known_error": "On compounds with a large volume per atom in our tests, it missed measured formation enthalpies by 0.06 eV per atom and volumes by 1.7% on average. Its competing phases and elements may have used any of our builds. Put on one zero, their energies agreed within 0.13 meV per atom in nine of ten, but about one magnetic run in fifty ended in another state."}}, "run_times": {"relaxation_and_ground_state": ["The learned potential PET-MAD, first guess at the structure, which DFT may not use (8 atoms): 10 s on 4 vCPUs (Intel Xeon).", "Our DFT code, r²SCAN+rVV10 single point, 2 runs (8 atoms): 14 s (32 k-points, spin-polarised) and 14 s (16 k-points) on 4 vCPUs (Intel Xeon).", "Our DFT code, r²SCAN+rVV10 relaxation (8 atoms, 32 k-points, 5 steps): 18 s on 4 vCPUs (Intel Xeon).", "Our DFT code, r²SCAN+rVV10 relaxation (8 atoms, 120 k-points, 2 steps): 7 s on 16 vCPUs (AMD EPYC).", "Our DFT code, r²SCAN+rVV10 single point with band energies, 3 runs (8 atoms, 32 k-points): from 13 s (bands at 29 k-points) to 31 s (bands at 47 k-points) on 4 vCPUs (Intel Xeon), summing to 59 s.", "Our DFT code, r²SCAN+rVV10+SOC single point with band energies (8 atoms, 16 k-points, bands at 12 k-points): 26 s on 16 vCPUs (Intel Xeon).", "Together these used 16 vCPU-minutes."]}}